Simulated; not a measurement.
{"formula": "Sc2InGa2", "space_group": "P4/mbm", "property": "plasma frequency and Fermi velocity", "method": {"name": "r²SCAN", "program": "The DFT code and BoltzTraP2 26.3.1", "known_error": "In our tests on 28 metals, its plasma frequencies missed the measured ones by 13% in the median and were mostly too high, most of all in the magnets Fe and FeSn, at 1.7 and 2.6 times the measured."}, "notes": ["BoltzTraP2 interpolated the bands from 693 irreducible k-points. The sums over the Fermi surface are at 300 K, without spin–orbit coupling. The plasma frequency is Drude's, unscreened. All electrons are taken to have one mean free path λ, which isn't calculated. Correlations that make electrons heavier are left out."], "values": {"plasma_frequency_eV": 3.51, "rms_fermi_velocity_1e5_m_per_s": 4.02, "resistivity_times_mean_free_path_1e-16_ohm_m2": 17.2, "lowest_plasma_frequency_eV": 3.25, "highest_plasma_frequency_eV": 3.63, "resistivity_times_mean_free_path_along_best_axis_1e-16_ohm_m2": 16.5, "resistivity_times_mean_free_path_along_worst_axis_1e-16_ohm_m2": 18.8}, "structure": {"cell": {"a": 6.944, "c": 4.109}, "sites": [["Sc", "4g", 0.1712, 0.6712, 0], ["In", "2b", 0, 0, 0.5], ["Ga", "4h", 0.3742, 0.8742, 0.5]], "relaxed_in": "r²SCAN", "starting_structure": "a calculated one from the Alexandria database"}, "ground_state": {"method": "r²SCAN", "program": "dft", "energy_above_hull_meV_per_atom": 0, "magnetic_order": "none"}, "notes_on_the_results": {"notes": ["The plasma frequency is 3.63 eV in the ab plane and 3.25 along c, with a root mean square of 3.51. On their own k-mesh, these sums have 0.58 states per eV and atom at the Fermi level.", "The resistivity times λ is 16.5 × 10⁻¹⁶ Ω m² in the ab plane and 18.8 along c, with a harmonic mean of 17.2."]}, "run_times": {"this_property": ["r²SCAN single point with band energies (10 atoms, 216 k-points, bands at 48 k-points): 17 s on 4 vCPUs (AMD EPYC).", "r²SCAN single point with band energies, 6 runs (10 atoms, 216 k-points): from 9 s (bands at 115 k-points) to 20 s (bands at 320 k-points) on 16 vCPUs (AMD EPYC), summing to 94 s.", "BoltzTraP2, band interpolation and Boltzmann transport, 4 runs (10 atoms, 8 bands): from 3 s (48 irreducible k-points) to 8 s (693 irreducible k-points) on 4 vCPUs (Intel Xeon), summing to 19 s.", "Together these used 27 vCPU-minutes."]}}